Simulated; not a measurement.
{"series": "As in place of the Si on the dangling bonds in a stack of HfO₂/SiO₂ on Si(001)", "what_changes": "the site", "about": "These values are gathered from the members' own records, and the series may have further members that aren't given here. A pair of members is compared in the methods that have both. The methods disagree on it if two put it in opposite orders, each by more than any stated margin, and it's otherwise too close to tell if one is within that margin. Signs are counted likewise. A percentage is null where the mean size is within the margin. Agreement between methods doesn't show that they're right.", "quantities": [{"quantity": "the energy that passivation takes up, in eV, with atoms exchanged with their elements and the Fermi level at mid-gap in Si", "methods_and_checks": ["Plane-wave PAW DFT, with waves that fade out about a cutoff of 510 eV and end at 561, the one k-point (¼, ¼, ¼) and 0.01 eV of Gaussian smearing. The meta-GGA r²SCAN and the screened hybrid HSE06 each relaxed all the atoms, at a fixed lattice. The learned potential PET-MAD proposed the forms. Each defect is in its lowest held charge, and a group such as OH is whole unless a note says otherwise. A layer's band edges are calculated apart, in the same functional on a k-mesh, and lined up by the potential at its inner atoms. They are the bulk material's, and lack a thin layer's confinement, though a monolayer's are those of the lone sheet. A crystal's have r²SCAN's shift from spin–orbit coupling, which nothing else has, and a glass's lie in the tails of its bands. Against 10 measured activation energies of H₂'s reaction with dangling bonds and of the H's loss, with zero-point terms, HSE06 was 0.35 eV off on average (16% of their size). That missed our marks, but beat predicting no change between like cases. The others' mean misses were: HISS 0.36 eV (17%), r²SCAN 0.39 eV (18%). At the Si and Ge of a channel, its barriers counted from H₂ in the gas were on average 0.33 eV too low (21%), and its energies to free an H atom 0.48 eV too high (18%). Some of the measured barriers count from H₂ dissolved in the oxide, which could move that first error by 0.1 eV (6%) either way. Those are all in Si, SiGe, SiC or SiO₂, and no other material's, passivant's or step's energy was checked. r²SCAN's anharmonic X–H stretches were on average 2.6% from 12 measured ones, some of them on free surfaces. That failed our check, as it did no better between like cases than predicting no change. Against 10 measured levels of dangling bonds at Si and SiC under SiO₂, HSE06 was 0.58 eV off on average (28% of the gap). That failed our check, as it did no better between like cases than predicting no change. On Si its +1/0 levels were on average 0.31 eV too low (28%), and its 0/−1 levels 0.13 eV too high (12%). On SiC those of a C adatom over a second-layer C, which may not be the measured centre, were 2.01 eV too high (62%). Against 46 measured levels of main-group defects in bulk crystals, placed in the middle of such stacks' channels, HSE06 gave a value for 43, and was 0.13 eV off on average (7% of the gap). That missed our marks, but beat predicting no change between like cases. Against 24 measured levels of transition metals placed likewise, HSE06 was 0.18 eV off on average (13% of the gap). That passed our check. Against 9 measured levels in insulators, which are less surely assigned, HSE06 gave a value for 7, and was 0.54 eV off on average (8% of the insulator's calculated gap), mostly too low. That missed our marks, but beat predicting no change between like cases. Against 36 measured valence offsets at insulators, HSE06 was 0.73 eV off on average (36% of their size), mostly too low. That missed our marks, but beat predicting no change between like cases. HSE06's isotropic hyperfine couplings were a median of 22% from 9 measured ones. That missed our marks, but beat predicting no change between like cases. For HfO₂/SiO₂ on Si(001), the HSE06 barrier for holes from Si into amorphous SiO₂, as a mean over its interfaces, is 0.61 eV (14%) under the median of 4 laboratories' measurements. For HfO₂/SiO₂ on Si(001), the HSE06 barrier for holes from amorphous HfO₂ into amorphous SiO₂, as a mean over its interfaces, is 0.54 eV (53%) under the median of 2 laboratories' measurements. For HfO₂/SiO₂ on Si(001), the HSE06 barrier for electrons from the valence edge of Si into amorphous SiO₂, as a mean over its interfaces, is 0.63 eV (15%) under the median of 2 laboratories' measurements. "], "members": [{"member": "a dangling bond on Si, backed by two Si and one O, at H102, 0.6 Å into the Si from interface 1, the upper (001) face of Si under SiO₂", "HSE06": -0.06, "HISS": -0.06, "r²SCAN": 0.0}, {"member": "a dangling bond on Si, backed by two Si and one O, at H114, 0.5 Å into the Si from interface 4, the lower (001) face of Si under SiO₂", "HSE06": -0.13, "HISS": -0.11, "r²SCAN": -0.05}], "agreement": {"margin": 0.05, "all methods": {"on_each_member's_sign": {"agree": 0, "disagree": 0, "too_close_to_tell": 2}, "on_each_pair's_order": {"agree": 0, "disagree": 0, "too_close_to_tell": 1}}, "HISS against HSE06": {"on_each_member's_sign": {"agree": 2, "disagree": 0}, "on_each_pair's_order": {"agree": 0, "disagree": 0, "too_close_to_tell": 1}, "mean_difference": 0.01, "mean_absolute_difference_as_percent_of_the_mean_size": 10.5, "mean_absolute_difference_in_changes_between_members_as_percent_of_their_mean_size": 28.6}, "r²SCAN against HSE06": {"on_each_member's_sign": {"agree": 0, "disagree": 0, "too_close_to_tell": 2}, "on_each_pair's_order": {"agree": 0, "disagree": 0, "too_close_to_tell": 1}, "mean_difference": 0.07, "mean_absolute_difference_as_percent_of_the_mean_size": 73.7, "mean_absolute_difference_in_changes_between_members_as_percent_of_their_mean_size": 28.6}}}]}